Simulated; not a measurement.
{"formula": "NaAlTe2", "space_group": "I4/mcm", "property": "electric field gradients and quadrupole couplings", "method": {"name": "r²SCAN+rVV10", "program": "dft", "known_error": "In our tests on 74 crystals, 83 quadrupole couplings of various elements lay typically 10% from the measured ones, and within 25% four times in five, though small ones can be far off."}, "notes": ["The gradients are for atoms at rest. Vzz is the tensor's principal value of largest size. A coupling is the size of eQVzz/h, for the isotope's tabulated quadrupole moment Q (Stone, IAEA, INDC(NDS)-0833, 2021).", "Spin–orbit coupling is left out, which can move the gradients at and beside Te. In our tests it moved some heavy elements' by next to nothing, and Bi's in Bi₂Se₃ by over half.", "The remaining notes are on the crystal's structure and ground state.", "The gap in r²SCAN+rVV10 is typically 20 to 30% too narrow, by our tests."], "structure": {"cell": {"a": 8.2, "c": 6.823}, "sites": [["Na", "4a", 0, 0, 0.25], ["Al", "4b", 0, 0.5, 0.25], ["Te", "8h", 0.1738, 0.6738, 0]], "relaxed_in": "r²SCAN+rVV10", "starting_structure": "a calculated one from the Materials Project"}, "values": {"sites": {"Na": {"Vzz_1e21_V_per_m2": 0.33, "asymmetry": 0.0, "isotope": "23Na", "quadrupole_coupling_size_MHz": 0.822, "highest_NQR_line_MHz": 0.411}, "Al": {"Vzz_1e21_V_per_m2": -0.42, "asymmetry": 0.0, "Vzz_axis": "along c", "isotope": "27Al", "quadrupole_coupling_size_MHz": 1.47, "highest_NQR_line_MHz": 0.442}, "Te": {"Vzz_1e21_V_per_m2": -23.4, "asymmetry": 0.61}}}, "ground_state": {"method": "r²SCAN+rVV10", "program": "dft", "energy_above_hull_meV_per_atom": 0, "magnetic_order": "none"}, "notes_on_the_results": {"notes": ["By Löwdin's projections, Al's p orbital along the axis of Vzz holds 0.59 electrons, and the two across it 0.63 each on average. These counts move charge from anions to cations, so they compare only between sites with like neighbours, and to about 0.03 electron. In our tests an imbalance of under 0.2 electron followed the gradient poorly."]}, "run_times": {"this_property": ["r²SCAN+rVV10 single point with electric field gradients (8 atoms, 192 k-points): 17 s on 4 vCPUs (AMD EPYC).", "r²SCAN+rVV10 single point (8 atoms, 192 k-points): 18 s on 4 vCPUs (AMD EPYC).", "Together these used 2.3 vCPU-minutes."]}}